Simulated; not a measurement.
{"formula": "YPuNBr3", "space_group": "C2/m", "property": "refractive index and optical absorption", "method": {"name": "r²SCAN+rVV10 by independent particles, moved to HSE06's gap, without excitons, local fields, phonons or spin–orbit coupling", "program": "dft", "known_error": "We have no test on magnets, and in our tests on 54 other crystals with direct gaps over 1.2 eV, it missed the refractive index measured below the gap by 3% on average."}, "notes": ["Spin–orbit coupling, which is left out, splits a partly filled f shell, and may change the gap and this spectrum markedly.", "The onsets share the error of HSE06's gap. We have no test on such magnets, and in our tests on four magnetic dioxides of actinides HSE06 missed the measured gap by 0.3 eV on average.", "Coordinates of k are in the reciprocal axes of the conventional cell.", "The remaining notes are on the crystal's structure and ground state.", "A partly filled 5f shell has several states in r²SCAN, and a calculation can end in one that is up to 0.1 eV per atom above the lowest, with another gap and another ranking of the magnetic orders.", "r²SCAN puts the filled 5f levels of plutonium too high and the empty ones too low, so the real gap may be much wider than r²SCAN's, as it was by 1.5 to 2 eV in our tests of three dioxides.", "With spin–orbit coupling a gap in r²SCAN+rVV10 is usually too narrow, so it needn't be nearer the real one than the gap without.", "r²SCAN+rVV10 can choose the wrong magnetic order, or give one to a crystal that really has none."], "caution": "The crystal's structure or ground state is in some doubt; see the notes after the results.", "structure": {"cell": {"a": 16.92, "b": 3.889, "c": 11.074, "beta": 120.72}, "sites": [["Y", "4i", 0.0812, 0, 0.4547], ["Pu", "4i", 0.367, 0, 0.2147], ["N", "4i", 0.0729, 0, 0.6522], ["Br", "4i", 0.1593, 0, 0.0163], ["Br", "4i", 0.2763, 0, 0.3861], ["Br", "4i", 0.4475, 0, 0.757]], "relaxed_in": "r²SCAN+rVV10", "starting_structure": "a calculated one from the Open Quantum Materials Database"}, "values": {"refractive_index_at_long_wavelengths": 2.1, "electronic_permittivity": 4.41, "refractive_index_at_589_nm": 2.21, "refractive_index_at_589_nm_by_polarisation": {"at 24° from a": 2.1, "at 55° from c": 2.22, "along b": 2.32}, "birefringence_at_long_wavelengths": 0.11, "birefringence_at_589_nm": 0.223, "abbe_number": null, "onset_of_direct_absorption_at_1_per_μm_eV": 2.39, "onset_above_band_gap_eV": 0.32, "onset_of_direct_absorption_at_10_per_μm_eV": 3.57, "direct_absorption_at_589_nm_per_μm": 0, "efficiency_of_an_ideal_solar_cell_0.5_μm_thick_by_direct_absorption_percent": 11.7}, "ground_state": {"method": "r²SCAN+rVV10", "program": "dft", "energy_above_hull_meV_per_atom": 11, "magnetic_order": "antiferromagnetic"}, "notes_on_the_results": {"notes": ["Every transition is moved up by 1.69 eV, which makes the least direct gap 2.38 eV, as in HSE06. The band gap in HSE06 is 2.07 eV, and without phonons nothing is absorbed between the two.", "The transition across r²SCAN+rVV10's least direct gap, at the zone-boundary point k = (1, 0, 0), is forbidden or nearly so: its Kane energy 2|p|²/m is under 0.01 eV. No transition at that point up to 3.0 eV higher has a mean Kane energy of 1 eV.", "The polarisations' onsets lie close together: their spread, from where one reaches 1 per μm to where all do, is 0.07 eV.", "Up to 9 eV, the mean ε₂, smoothed by 0.1 eV, has 5 peaks, of which the lowest in energy and the most prominent are 0.73 at 2.5 eV, 1.2 at 3.7 eV, 2.3 at 4.9 eV and 4.0 at 7.2 eV.", "The mean index rises by 0.0652 from 656 to 486 nm, for an Abbe number of 18.6, which doesn't count, since the crystal absorbs at or near those wavelengths.", "Sunlight (AM1.5G) offers 13.1 mA/cm² above the band gap of 2.07 eV, of which a film 500 nm thick on a mirror, with no reflection at its front, absorbs 7.3 by direct transitions. With only the radiative loss of a perfect absorber with that gap, a film's efficiency would be 11.7%. With so indirect a gap a real film also absorbs with a phonon's help, as silicon does, and could be far more efficient. That is as uncertain as the absorption near the edge.", "The shift exceeds the gap that it corrects, so the strength of the absorption near the edge is uncertain. Where that absorption is strong, the index is uncertain too, even at long wavelengths. In a magnet one shift for all transitions is crude, and those within an ion's own shell, which colour many such crystals, are missing. Local fields would lower the index and the absorption most for light polarised perpendicular to its layers. In our tests on four layered semiconductors, that index less the one within the layers was 0.2 to 0.6 too high, so a large birefringence may be half the real one, and a small one many times too small or of the wrong sign. With Pu, spin–orbit coupling could lower the edge by anything from almost nothing to about 1.2 eV, and no value from this spectrum is corrected for that. If p, d or f levels of Pu form a band edge, spin–orbit coupling mixes them, which can brighten a weak or forbidden transition, though not one that parity forbids. r²SCAN+rVV10 misplaces the f levels of Pu, so the transitions from or to them are unreliable.", "The remaining notes are on the crystal's structure and ground state.", "The ground state's moments on plutonium are the spins alone, without the orbital moments that spin–orbit coupling brings. The real moments on plutonium, and their order, may be quite different, or they may vanish.", "Against the structure on which the magnetic orders were first compared, the lowest one's relaxation strains the crystal by up to 1.0% and shifts atoms by up to 0.05 Å."]}, "run_times": {"this_property": ["HSE06 single point with band energies, 2 runs (12 atoms, 24 k-points, bands at 3 k-points, spin-polarised): 6.0 to 9.7 min each on 16 vCPUs (Intel Xeon).", "PBEsol+U single point, 2 runs (12 atoms, 12 k-points, spin-polarised): 17 s to 2.9 min each on 4 vCPUs (Intel Xeon).", "PBEsol+U search for the lowest filling of the orbitals (12 atoms, 12 k-points, spin-polarised, light settings): 2.6 min on 4 vCPUs (Intel Xeon).", "r²SCAN+rVV10 single point with independent-particle optics, 2 runs (12 atoms, 144 k-points, spin-polarised): 3.9 min (1 k-point for the optics, 53 empty bands) and 12 min (91 empty bands, k·p interpolation between the k-points) on 16 vCPUs (Intel Xeon).", "Together these used 8.7 vCPU-hours."]}}